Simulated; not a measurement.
{"formula": "Cs3FeSe3", "space_group": "Cmce", "property": "Bader charges", "method": {"name": "r²SCAN+rVV10, with Bader's analysis of the density", "program": "our DFT code", "known_error": "In our tests on over 100 crystals, our DFT code's and VASP's mean charges of an element differed by 0.01 e in the median, and by about 0.3 e at most, in perchlorates, where our DFT code's match a calculation with all the electrons."}, "notes": ["Sites are numbered by element in the order of the structure's list, and are given only where an element's atoms differ by 0.05 e or more.", "A Bader charge is not an oxidation state: in a salt it's usually smaller, and in an alloy it also counts how the atoms share the space.", "Our own script averages the atoms' charges, and gives any maximum of the density on a bond between two like atoms of a non-metal or metalloid to those atoms.", "The remaining notes are on the crystal's structure and ground state.", "Without a U, the gap in r²SCAN+rVV10 of a compound with moments on an open d shell can be several times too narrow.", "r²SCAN+rVV10 can choose the wrong magnetic order, or give one to a crystal that really has none."], "structure": {"cell": {"a": 19.933, "b": 7.446, "c": 13.877}, "sites": [["Cs", "8f", 0, 0.1212, 0.1942], ["Cs", "16g", 0.1765, 0.1405, 0.878], ["Fe", "8d", 0.4237, 0, 0], ["Se", "8f", 0, 0.2275, 0.444], ["Se", "16g", 0.1433, 0.1248, 0.6247]], "relaxed_in": "r²SCAN+rVV10", "starting_structure": "a calculated one from the Materials Project"}, "values": {"mean_charges_e": {"Cs": 0.77, "Fe": 1.03, "Se": -1.12}, "charges_of_unlike_sites_e": {"Se1": -1.01, "Se2": -1.17}, "mean_basin_volumes_Å3": {"Cs": 39.4, "Fe": 12.8, "Se": 41.8}}, "ground_state": {"method": "r²SCAN+rVV10", "program": "our DFT code", "energy_above_hull_meV_per_atom": 0, "magnetic_order": "antiferromagnetic"}, "run_times": {"this_property": ["Our DFT code, r²SCAN+rVV10 single point with Bader charges (56 atoms, 30 k-points, spin-polarised): 5.2 min on 16 vCPUs (AMD EPYC)."]}}